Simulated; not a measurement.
{"formula": "NbIn", "space_group": "P2_1/m", "property": "relaxed structure and formation energy", "method": {"name": "r²SCAN", "program": "dft", "known_error": "On alloys and other crystals with few anions or none in our tests, it missed measured formation enthalpies by 0.05 eV per atom and volumes by 1.5% on average. Its competing phases and elements may have used any of our builds. Put on one zero, their energies agreed within 0.13 meV per atom in nine of ten, but about one magnetic run in fifty ended in another state."}, "notes": ["A learned potential took the relaxation's first steps, and DFT finished it. No distortion of lower symmetry was looked for, except any that an order of spins or orbitals brings, so the crystal may be unstable against one.", "The hull is built from a list of measured and predicted phases of these elements, in the same method. Most of those were relaxed by a learned potential and then loosely by DFT, which in a few left the potential's cell as it was.", "In our tests the cohesive energies of 22 transition metals missed by 0.4 eV per atom on average, and a compound carries its elements' errors in proportion.", "The states at the Fermi level are averaged over about 0.1 eV.", "The formation energy is relative to bcc Nb and tetragonal In."], "values": {"formation_energy_eV_per_atom": -0.035, "energy_above_hull_meV_per_atom": 77, "cohesive_energy_eV_per_atom": 4.45, "band_gap_eV": 0.0, "states_at_fermi_level_per_eV_per_atom": 0.34, "unenhanced_sommerfeld_coefficient_mJ_per_K2_per_mol_of_atoms": 0.8, "density_g_per_cm3": 8.79, "volume_Å3_per_atom": 19.63, "magnetic_order": "none", "dimensions_of_bonding": 3, "is_polar": false, "nearest_neighbours_Å": {"Nb–In": 2.83}, "neighbours": {"Nb": "8 In at 2.83 to 3.21 Å and 4 Nb (2 at 2.89 and 2 at 2.98 Å) [anticuboctahedron]", "In": "8 Nb at 2.83 to 3.21 Å and 4 In (2 at 2.94 and 2 at 2.98 Å) [anticuboctahedron]"}, "lowest_mixture_of_other_formulas": [{"formula": "Nb2In5", "space_group": "P4/mbm", "share_of_atoms": 0.538, "formation_energy_eV_per_atom": -0.135, "structure_is_by_analogy": true}, {"formula": "Nb3In", "space_group": "P4/mmm", "share_of_atoms": 0.462, "formation_energy_eV_per_atom": -0.085, "structure_is_from": "Alexandria"}], "energy_above_that_mixture_meV_per_atom": 77}, "structure": {"cell": {"a": 2.983, "b": 4.879, "c": 5.409, "beta": 94.51}, "sites": [["Nb", "2e", 0.0752, 0.25, 0.3662], ["In", "2e", 0.5172, 0.25, 0.8491]], "relaxed_in": "r²SCAN", "before_relaxation": {"source": "a calculated one from the Alexandria database", "space_group": "P2_1/m", "cell": {"a": 3, "b": 4.895, "c": 5.442, "beta": 94.75}, "sites": [["Nb", "2e", 0.0753, 0.25, 0.3662], ["In", "2e", 0.5188, 0.25, 0.8491]]}}, "notes_on_the_results": {"notes": ["Another structure of this formula, one from Alexandria in space group I4/mmm, lies 15 meV per atom below the crystal. That structure has a formation energy of −0.050 eV per atom and 21.3 Å³ per atom, and is listed with 8 atoms in its primitive cell. On its own mesh of k-points, that structure's gap is zero in r²SCAN.", "No lower state came from starting with parallel spins."]}, "run_times": {"relaxation_and_ground_state": ["The learned potential PET-MAD, first guess at the structure, which DFT may not use (4 atoms): 9 s on 4 vCPUs (AMD EPYC).", "r²SCAN single point, 4 runs (4 atoms): from 16 s (128 k-points, spin-polarised) to 32 s (400 k-points, spin-polarised, light settings) on 4 vCPUs (Intel Xeon), summing to 94 s.", "r²SCAN relaxation (4 atoms, 450 k-points, 7 steps): 21 s on 4 vCPUs (Intel Xeon).", "r²SCAN relaxation (4 atoms, 2,592 k-points, 6 steps): 12 s on 16 vCPUs (AMD EPYC).", "r²SCAN single point with band energies (4 atoms, 528 k-points, bands at 761 k-points): 6 s on 16 vCPUs (Intel Xeon).", "Together these used 13 vCPU-minutes."]}}